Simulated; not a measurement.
{"material": "amorphous C₆₉Si₂₂H₉ at 2.725 g/cm³", "family": "covalent amorphous films", "design": {"base": "C", "second": "Si", "second_percent": 22, "third": "H", "third_percent": 9, "fourth": null, "fourth_percent": 0, "packing": 98}, "nominal_atomic_percent": {"C": 69.0, "H": 9.0, "Si": 22.0}, "method": "One cell of this glass, which learned potentials quenched from the melt and DFT then relaxed. One cell's values scatter about the glass's. Springs hindered gas molecules from forming while it was hot, and where there is Si they also hinder any O from bonding to C or H. The density is an input. So fast a quench leaves far more dangling bonds than a real film has, and the composition may really crystallise or unmix. VASP then calculated the cells in r²SCAN+rVV10 at one k-point, without spin. A cell counts as relaxed if no force is over 0.15 eV/Å. A learned potential proposes how the ions follow a strain or a field, and directions in which it slides are pinned. That can leave one cell's modulus a fifth too high. The moduli are Voigt's averages, an upper bound. Neighbours are counted within 0.4 Å of the sum of their covalent radii but not across four-membered rings, and their means are over the atoms other than hydrogen. The mean bond length averages each kind of bond's median, and leaves out bonds to hydrogen. The formation energy is from the elements' crystals and molecules, whose runs had their own cutoff and k-meshes, with no correction. The electrons' responses are plain r²SCAN's. The spectrum is of independent electrons on a finer mesh, with the empty bands raised by HSE06's shift. The index is at 633 nm, from ε∞ in a finite field, with that spectrum's dispersion. A defect's absorption can pull a cell's index below √ε∞.", "check_against_measurements": {"summary": "Against measurements on deposited films, at their measured densities, this method's mean error, and its root-mean-square error in a change, were: Young's modulus 15% high and 31% (9 cases, and 4 with no value); index 31% high and 76% (10 cases, and 7 with no value); dielectric constant κ 4% low and 23% (13 cases, and 1 with no value). Over amorphous materials of all sorts, they were 1% high and 2% for 50 bond lengths, and 1% high and 13% for 53 coordination numbers. The index did no better than predicting no change. No formation energy or thermal conductivity was compared.", "properties": {"Young's modulus": {"bar": "missed, with an error in a change of 31%, against a bar of 22% and 143% for predicting no change", "least_change_taken_as_resolved": "37%"}, "dielectric constant κ": {"bar": "missed, with an error in a change of 23%, against a bar of 15% and 40% for predicting no change", "least_change_taken_as_resolved": "27%"}, "mean bond length": {"bar": "missed, with an error in a change of 2.7% among films, against a bar of 2% and 22% for predicting no change", "least_change_taken_as_resolved": "4%"}, "mean coordination number": {"bar": "missed, with an error in a change of 13% (15% among films), against a bar of 10% and 69% for predicting no change", "least_change_taken_as_resolved": "17%"}}, "failed": {"refractive index": "an error in a change of 76%, against a bar of 3.5% and 18% for predicting no change"}}, "atoms_in_the_cell": {"C": 75, "H": 10, "Si": 24}, "density_g_per_cm3": 2.725, "youngs_modulus_gpa": 292.889, "mean_coordination": 3.596, "mean_bond_length_angstrom": 1.708, "formation_energy_ev_per_atom": 0.432, "pressure_gpa": 11.033, "bulk_modulus_gpa": 196.999, "shear_modulus_gpa": 116.949, "hse06_gap_between_levels_at_gamma_ev": 0.603, "failures": ["It gave no response to a field. The electrons didn't reach self-consistency."], "structure_from_the_learned_potential": {"cubic_cell_side_angstrom": 9.885, "positions_angstrom": {"C": [[0.731, 3.203, 0.071], [1.067, 0.407, 2.807], [6.494, 0.574, 2.458], [0.781, 9.405, 7.967], [2.322, 9.782, 2.828], [0.509, 4.565, 0.557], [1.222, 3.078, 8.655], [5.125, 8.684, 0.879], [2.998, 7.488, 2.117], [0.139, 9.786, 1.779], [0.546, 1.662, 3.373], [7.046, 5.85, 9.315], [8.005, 9.585, 0.253], [2.489, 9.22, 0.38], [3.608, 5.982, 6.559], [1.138, 1.932, 7.863], [6.398, 6.675, 0.474], [6.578, 2.78, 8.606], [6.45, 3.342, 7.307], [2.722, 9.439, 5.842], [5.708, 3.078, 9.629], [5.271, 4.23, 7.203], [8.825, 3.057, 4.296], [9.828, 7.889, 5.725], [5.62, 2.419, 0.985], [6.413, 2.499, 4.114], [5.696, 0.116, 6.843], [9.618, 1.289, 5.854], [7.444, 2.893, 6.337], [8.89, 3.352, 2.825], [7.217, 4.895, 4.581], [8.885, 4.823, 0.917], [1.79, 4.158, 7.968], [4.15, 4.114, 0.985], [1.793, 4.276, 6.594], [5.671, 7.505, 3.305], [3.755, 6.529, 1.31], [2.408, 5.381, 5.867], [8.21, 5.181, 9.591], [1.224, 5.609, 9.65], [4.747, 4.057, 9.571], [4.887, 5.058, 6.034], [0.75, 2.142, 6.526], [8.205, 0.698, 3.999], [6.43, 1.34, 1.209], [0.289, 2.187, 0.942], [4.527, 4.636, 8.333], [6.209, 5.682, 5.57], [9.692, 5.255, 4.906], [7.435, 1.722, 8.88], [0.125, 3.851, 4.82], [9.303, 1.613, 4.422], [2.187, 5.286, 8.681], [1.584, 0.689, 8.419], [0.633, 0.865, 0.798], [4.893, 7.162, 0.556], [3.387, 5.208, 1.433], [4.701, 0.892, 7.683], [6.929, 1.353, 3.636], [7.298, 0.964, 0.178], [8.448, 5.708, 4.761], [8.307, 4.429, 2.178], [1.501, 8.118, 8.36], [4.609, 3.04, 1.781], [8.287, 1.223, 7.919], [2.658, 8.86, 1.7], [3.529, 5.757, 8.105], [8.366, 1.821, 6.679], [0.943, 3.374, 5.946], [2.815, 8.505, 8.993], [7.089, 5.012, 2.911], [1.868, 0.642, 0.029], [9.761, 2.455, 2.277], [7.428, 3.373, 4.897], [8.333, 7.839, 2.713]], "H": [[1.686, 7.47, 7.492], [6.669, 0.57, 6.811], [5.028, 1.01, 8.711], [2.563, 1.462, 0.277], [7.978, 9.846, 4.786], [8.771, 4.852, 8.714], [4.528, 1.892, 7.275], [4.485, 9.392, 0.373], [6.193, 4.473, 2.584], [5.375, 0.084, 5.799]], "Si": [[1.088, 6.521, 5.121], [3.991, 6.873, 3.627], [6.632, 8.475, 9.761], [0.29, 7.123, 9.349], [6.116, 7.498, 5.091], [9.824, 7.928, 1.612], [6.939, 6.733, 2.277], [5.859, 8.269, 7.534], [1.702, 4.795, 2.078], [1.624, 3.205, 3.739], [8.409, 7.553, 4.571], [1.424, 6.86, 2.892], [8.883, 9.484, 8.49], [3.577, 0.322, 4.119], [4.162, 7.336, 8.771], [8.222, 9.638, 2.301], [3.137, 9.88, 7.631], [6.96, 6.243, 7.362], [3.72, 4.646, 4.548], [5.233, 9.157, 2.676], [8.87, 7.431, 7.338], [3.797, 7.784, 5.769], [4.572, 2.668, 3.618], [0.727, 9.479, 6.096]]}}, "structure_relaxed_by_dft": {"cubic_cell_side_angstrom": 9.885, "positions_angstrom": {"C": [[0.705, 3.168, 0.06], [1.062, 0.401, 2.81], [6.505, 0.561, 2.468], [0.769, 9.375, 7.943], [2.313, 9.785, 2.796], [0.47, 4.524, 0.524], [1.25, 3.046, 8.668], [5.111, 8.706, 0.891], [2.991, 7.471, 2.098], [0.12, 9.772, 1.788], [0.546, 1.653, 3.377], [7.041, 5.879, 9.301], [8.03, 9.58, 0.244], [2.489, 9.221, 0.37], [3.623, 5.996, 6.575], [1.168, 1.903, 7.863], [6.403, 6.7, 0.467], [6.624, 2.807, 8.624], [6.483, 3.367, 7.326], [2.731, 9.461, 5.831], [5.77, 3.107, 9.659], [5.286, 4.233, 7.215], [8.836, 3.058, 4.308], [9.838, 7.863, 5.715], [5.655, 2.427, 1.004], [6.433, 2.477, 4.128], [5.65, 0.21, 6.873], [9.633, 1.293, 5.856], [7.476, 2.907, 6.343], [8.875, 3.337, 2.833], [7.22, 4.885, 4.564], [8.848, 4.772, 0.907], [1.82, 4.135, 7.985], [4.177, 4.112, 0.997], [1.817, 4.272, 6.604], [5.66, 7.485, 3.316], [3.758, 6.529, 1.278], [2.426, 5.37, 5.874], [8.188, 5.189, 9.581], [1.2, 5.567, 9.639], [4.804, 4.086, 9.594], [4.902, 5.077, 6.046], [0.749, 2.153, 6.539], [8.221, 0.666, 4.038], [6.459, 1.337, 1.226], [0.26, 2.161, 0.94], [4.54, 4.634, 8.348], [6.23, 5.686, 5.571], [9.714, 5.253, 4.861], [7.457, 1.72, 8.881], [0.151, 3.849, 4.814], [9.314, 1.617, 4.431], [2.205, 5.257, 8.699], [1.523, 0.663, 8.429], [0.608, 0.843, 0.793], [4.89, 7.187, 0.537], [3.391, 5.196, 1.409], [4.65, 0.996, 7.72], [6.95, 1.335, 3.65], [7.322, 0.968, 0.188], [8.458, 5.687, 4.737], [8.275, 4.4, 2.164], [1.527, 8.107, 8.342], [4.612, 3.012, 1.788], [8.291, 1.21, 7.912], [2.627, 8.834, 1.687], [3.539, 5.755, 8.12], [8.374, 1.824, 6.669], [0.909, 3.405, 5.989], [2.831, 8.544, 8.963], [7.059, 4.984, 2.913], [1.848, 0.627, 0.026], [9.73, 2.429, 2.278], [7.442, 3.368, 4.905], [8.342, 7.792, 2.679]], "H": [[1.736, 7.469, 7.466], [6.611, 0.695, 6.806], [4.971, 1.091, 8.756], [2.532, 1.471, 0.237], [7.975, 0.015, 4.895], [8.756, 4.848, 8.71], [4.488, 2.002, 7.319], [4.481, 9.438, 0.403], [6.146, 4.465, 2.598], [5.304, 0.15, 5.833]], "Si": [[1.118, 6.515, 5.088], [3.983, 6.84, 3.588], [6.628, 8.507, 9.781], [0.325, 7.107, 9.328], [6.136, 7.507, 5.091], [9.831, 7.91, 1.596], [6.914, 6.713, 2.273], [5.871, 8.338, 7.537], [1.697, 4.745, 2.039], [1.65, 3.198, 3.719], [8.416, 7.534, 4.541], [1.407, 6.805, 2.853], [8.863, 9.457, 8.463], [3.575, 0.353, 4.115], [4.168, 7.363, 8.739], [8.211, 9.613, 2.35], [3.124, 0.044, 7.623], [6.944, 6.239, 7.354], [3.735, 4.631, 4.564], [5.241, 9.148, 2.694], [8.89, 7.387, 7.338], [3.775, 7.777, 5.75], [4.597, 2.665, 3.644], [0.732, 9.471, 6.075]]}}, "run_times": ["melt and quenches on learned NEPs in LAMMPS, and an anneal on PET-MAD-S 1.6, 6 runs (109 to 110 atoms): 4,084 to 6,989 s each on 4 vCPUs (AMD EPYC, Intel Xeon).", "r²SCAN+rVV10 relaxation in VASP, 5 runs (109 to 110 atoms): 399 to 1,020 s each on 16 vCPUs (AMD EPYC).", "r²SCAN response to a field in VASP, with no result, 2 runs: 47 to 3,290 s each on 16 vCPUs (AMD EPYC).", "r²SCAN+rVV10 elastic constants in VASP, 5 runs (109 to 110 atoms): 341 to 798 s each on 16 vCPUs (AMD EPYC, Intel Xeon).", "HSE06 levels in VASP, 3 runs (109 to 110 atoms): 96 to 848 s each on 16 vCPUs (AMD EPYC).", "r²SCAN optical spectrum in VASP, 3 runs (109 to 110 atoms): 223 to 303 s each on 16 vCPUs (AMD EPYC, Intel Xeon).", "r²SCAN response to a field in VASP (109 atoms): 1,704 s on 16 vCPUs (AMD EPYC).", "r²SCAN+rVV10 force constants in VASP (109 atoms): 478 s on 16 vCPUs (AMD EPYC)."]}